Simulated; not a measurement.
{"formula": "NiTc2O8", "space_group": "C2/m", "property": "band gap", "method": {"name": "HSE06, without phonons or spin–orbit coupling", "program": "dft", "known_error": "In our tests on 44 magnetic insulators of 3d metals, HSE06 missed the measured gap, mostly an edge of absorption, by 0.7 eV on average, and was usually too wide."}, "notes": ["Whether the gap is direct is judged in the zone of the magnetic cell, which is twice as large as the crystal's primitive cell and folds its bands.", "Excitations within a partly filled d shell can absorb light far below this gap.", "The remaining notes are on the crystal's structure and ground state.", "r²SCAN+U+rVV10 can choose the wrong magnetic order, or give one to a crystal that really has none."], "caution": "The crystal's structure or ground state is in some doubt; see the notes after the results.", "values": {"band_gap_eV": 3.98, "gap_type": "indirect, but nearly direct", "least_direct_gap_eV": 4.0, "sizes_of_the_largest_moments_within_atomic_spheres_μB": {"Ni": 1.68}}, "structure": {"cell": {"a": 8.415, "b": 7.835, "c": 4.968, "beta": 97.22}, "sites": [["Ni", "2a", 0, 0, 0], ["Tc", "4i", 0.2257, 0, 0.6426], ["O", "4i", 0.1806, 0, 0.2912], ["O", "4i", 0.4245, 0, 0.728], ["O", "8j", 0.1352, 0.1725, 0.7793]], "relaxed_in": "r²SCAN+U+rVV10 (U = 2.4 eV on Ni)", "starting_structure": "a calculated one from the Alexandria database"}, "ground_state": {"method": "r²SCAN+U+rVV10", "program": "dft", "energy_above_hull_meV_per_atom": 142, "band_gap_eV": 2.97, "magnetic_order": "antiferromagnetic"}, "notes_on_the_results": {"notes": ["The remaining notes are on the crystal's structure and ground state.", "The crystal lies 142 meV per atom above another structure of this formula, one built by analogy with a form of NiRe₂O₈, in space group P-3."]}, "run_times": {"this_property": ["HSE06 single point with band energies (22 atoms, 30 k-points, bands at 5 k-points, spin-polarised): 72 s on 16 vCPUs (Intel Xeon)."]}}